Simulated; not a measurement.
{"formula": "TaNi4Ir", "space_group": "F-43m", "property": "relaxed structure and formation energy", "method": {"name": "r²SCAN", "program": "dft", "known_error": "On magnetic metals in our tests, it missed measured formation enthalpies by 0.08 eV per atom and volumes by 2% on average. Its competing phases and elements may have used any of our builds. Put on one zero, their energies agreed within 0.13 meV per atom in nine of ten, but about one magnetic run in fifty ended in another state."}, "notes": ["A learned potential took the relaxation's first steps, and DFT finished it. No distortion of lower symmetry was looked for, except any that an order of spins or orbitals brings, so the crystal may be unstable against one.", "The values with spin–orbit coupling rest on a further run, with no atom moved and the spins started along c. All the others leave it out.", "The hull is built from a list of measured and predicted phases of these elements, in the same method. Most of those were relaxed by a learned potential and then loosely by DFT, which in a few left the potential's cell as it was.", "In our tests the cohesive energies of 22 transition metals missed by 0.4 eV per atom on average, and a compound carries its elements' errors in proportion.", "The states at the Fermi level are averaged over about 0.1 eV.", "The formation energy is relative to bcc Ta, ferromagnetic fcc Ni and fcc Ir.", "Our list of phases has no other structure of this formula, so none was compared."], "caution": "Some of these results are doubtful; see the notes after them.", "structure": {"cell": {"a": 6.597}, "sites": [["Ta", "4a", 0, 0, 0], ["Ni", "16e", 0.624, 0.624, 0.624], ["Ir", "4c", 0.25, 0.25, 0.25]], "relaxed_in": "r²SCAN", "before_relaxation": {"source": "a calculated one from the Alexandria database", "space_group": "F-43m", "cell": {"a": 6.659}, "sites": [["Ta", "4a", 0, 0, 0], ["Ni", "16e", 0.6244, 0.6244, 0.6244], ["Ir", "4c", 0.25, 0.25, 0.25]]}}, "values": {"formation_energy_eV_per_atom": -0.318, "energy_above_hull_meV_per_atom": 13, "cohesive_energy_eV_per_atom": 5.93, "band_gap_eV": 0.0, "states_at_fermi_level_per_eV_per_atom": 0.62, "unenhanced_sommerfeld_coefficient_mJ_per_K2_per_mol_of_atoms": 1.46, "density_g_per_cm3": 14.07, "volume_Å3_per_atom": 11.96, "magnetic_order": "ferromagnetic", "kind_of_order_is_decided_in_this_method": true, "net_moment_μB_per_formula_unit": 1.64, "formation_energy_with_spin_orbit_eV_per_atom": -0.323, "band_gap_with_spin_orbit_eV": 0.0, "states_at_fermi_level_with_spin_orbit_per_eV_per_atom": 0.66, "dimensions_of_bonding": 3, "is_polar": false, "nearest_neighbours_Å": {"Ni–Ni": 2.31, "Ni–Ir": 2.73, "Ta–Ni": 2.74}, "neighbours": {"Ta": "12 Ni at 2.74 Å and 4 Ir at 2.86 Å", "Ni": "6 Ni (3 at 2.31 and 3 at 2.35 Å), 3 Ir at 2.73 Å and 3 Ta at 2.74 Å [icosahedron]", "Ir": "12 Ni at 2.73 Å and 4 Ta at 2.86 Å"}, "lowest_mixture_of_other_formulas": [{"formula": "TaNi2Ir", "space_group": "Cmcm", "share_of_atoms": 0.667, "formation_energy_eV_per_atom": -0.496, "structure_is_from": "OQMD"}, {"formula": "Ni", "share_of_atoms": 0.333}], "energy_above_that_mixture_meV_per_atom": 13}, "notes_on_the_results": {"notes": ["The relaxed crystal is itself among the listed phases, one from Alexandria.", "DFT often gives a metal weak moments that the real one lacks, so this one's may not be real."]}, "run_times": {"relaxation_and_ground_state": ["The learned potential PET-OMat, first guess at the structure, which DFT may not use (6 atoms): 8 s on 4 vCPUs (AMD EPYC).", "r²SCAN single point, 6 runs (6 atoms): from 9 s (5×5×5 k-mesh, spin-polarised) to 20 s (11×11×11 k-mesh, spin-polarised) on 4 vCPUs (AMD EPYC), summing to 84 s.", "r²SCAN single point, 2 runs (12 atoms, 432 k-points, spin-polarised, light settings): 15 to 29 s each on 16 vCPUs (AMD EPYC).", "r²SCAN relaxation (6 atoms, 8×8×8 k-mesh, spin-polarised, 4 steps): 24 s on 4 vCPUs (AMD EPYC).", "r²SCAN single point, 4 runs (spin-polarised, light settings): from 78 s (6 atoms, 9×9×9 k-mesh) to 8.6 min (12 atoms, 432 k-points) on 4 vCPUs (AMD EPYC), summing to 21 min.", "r²SCAN single point (12 atoms, 432 k-points, spin-polarised, light settings): 5.7 min on 16 vCPUs (AMD EPYC).", "r²SCAN single point, 2 runs (12 atoms, spin-polarised): 19 s (864 k-points) and 38 s (432 k-points, light settings) on 16 vCPUs (AMD EPYC).", "r²SCAN single point (6 atoms, 12×12×12 k-mesh, spin-polarised): 25 s on 4 vCPUs (AMD EPYC).", "r²SCAN relaxation (12 atoms, 256 k-points, spin-polarised, 4 steps): 13 s on 16 vCPUs (AMD EPYC).", "r²SCAN single point with band energies (6 atoms, 12×12×12 k-mesh, bands at 108 k-points, spin-polarised): 36 s on 4 vCPUs (AMD EPYC).", "r²SCAN single point with density of states (6 atoms, 7×7×7 k-mesh, 14×14×14 k-mesh for the density of states, spin-polarised): 14 s on 4 vCPUs (AMD EPYC).", "r²SCAN+SOC single point with density of states (6 atoms, 7×7×7 k-mesh, 14×14×14 k-mesh for the density of states): 31 s on 16 vCPUs (AMD EPYC).", "Together these used 3.8 vCPU-hours."]}}